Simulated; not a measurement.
{"formula": "Ba2CuF6", "space_group": "I4/mmm", "property": "surface energy and band edges", "of": {"face": "(1 0 4)", "terminations": ["CuF3.5 (out of CuF6), with Ba at 0.25 Å beneath it as cut", "2.5 F (out of CuF6), with Ba at 0.24 Å beneath it as cut"]}, "method": {"name": "r²SCAN on a slab", "program": "dft"}, "notes": ["The cut shares one plane's atoms unevenly between the two sides, and a face that ends in a whole plane can have very different values.", "The cut breaks 25.3 Ba–F (2.61 to 3.09 Å) and 3.2 Cu–F (1.85 to 2.09 Å) bonds per nm², for the two new faces together.", "The slab's two sides differ, so its energy and stress are their means, and any pair of numbers is in the order of the terminations.", "The slab is bare and stoichiometric. A learned potential (PET-OMat) chose its cut.", "The remaining notes are on the crystal's structure and ground state.", "A measured crystal that otherwise matches it is reported with a distortion to a lower symmetry, which the calculated one lacks.", "A real form can lie above another if it is made at high pressure or temperature. DFT can also misrank two forms, as r²SCAN puts rutile above anatase, and hcp Co above bcc.", "r²SCAN can choose the wrong magnetic order, or give one to a crystal that really has none."], "caution": "Some of these results are doubtful; see the notes after them.", "structure": {"cell": {"a": 4.181, "c": 15.354}, "sites": [["Ba", "4e", 0, 0, 0.352], ["Cu", "2a", 0, 0, 0], ["F", "4c", 0, 0.5, 0], ["F", "4d", 0, 0.5, 0.25], ["F", "4e", 0, 0, 0.1206]], "relaxed_in": "r²SCAN", "starting_structure": "a calculated one from the Materials Project", "slab": {"atoms": 216, "thickness_A": 17.0, "surface_cell": {"a": 8.35, "b": 23.1, "gamma": 79.6}}}, "values": {"mean_surface_energy_J_per_m2": null, "ionisation_energy_eV": null, "electron_affinity_eV": null}, "ground_state": {"method": "r²SCAN", "program": "dft", "energy_above_hull_meV_per_atom": 12, "magnetic_order": "antiferromagnetic"}, "notes_on_the_results": {"notes": ["As cut, the slab has an electric field inside, from a polar cut or from charge that passes between its sides, and it wasn't relaxed. Another termination of this face needn't have one. Such a field tilts a slab's levels, and makes its energy depend on its thickness. So its figures are unreliable, and none is given as a value.", "The remaining notes are on the crystal's structure and ground state.", "The crystal lies 12 meV per atom above another structure of this formula, a measured one (COD 7221242) in space group Cmce.", "Without a U, the gap in r²SCAN of a compound with moments on an open d shell can be several times too narrow."], "on_the_method": {"known_error": "None applies, since it gives no value."}}, "run_times": {"this_property": ["The learned potential PET-OMat, first guess at the structure, which DFT may not use (18 atoms): 8 s on 4 vCPUs (AMD EPYC).", "The learned potential PET-OMat, screening and relaxations of candidate slabs, 8 runs: from 10 s (at most 96 atoms) to 5.3 min (at most 96 atoms, 10 faces) on 16 vCPUs, summing to 18 min.", "r²SCAN single point, 17 runs (spin-polarised): from 28 s (18 atoms, 147 k-points) to 17 min (216 atoms, 8 k-points, cell with vacuum) on 16 vCPUs, summing to 92 min.", "r²SCAN single point, 4 runs (spin-polarised, cell with vacuum): from 10 min (216 atoms, 8 k-points) to 33 min (216 atoms, 21 k-points) on 32 vCPUs, summing to 80 min.", "r²SCAN relaxation in a fixed cell, 6 runs (spin-polarised, cell with vacuum): from 68 s (36 atoms, 18 k-points, 5 steps) to 8.2 min (108 atoms, 15 k-points, 7 steps) on 16 vCPUs (AMD EPYC), summing to 25 min.", "r²SCAN relaxation in a fixed cell, 2 runs (spin-polarised, cell with vacuum, 8 steps): 7.3 min (216 atoms, 3 k-points) and 9.8 min (162 atoms, 15 k-points) on 32 vCPUs (AMD EPYC).", "HSE06 single point with band energies (18 atoms, 36 k-points, bands at 1 k-point, spin-polarised): 60 s on 16 vCPUs (AMD EPYC).", "r²SCAN single point with band energies (18 atoms, 36 k-points, bands at 1 k-point, spin-polarised): 20 s on 4 vCPUs (AMD EPYC).", "r²SCAN single point with band energies, 2 runs (spin-polarised): 15 s (18 atoms, 80 k-points, bands at 1 k-point) and 22 min (162 atoms, 28 k-points, bands at 17 k-points, cell with vacuum) on 16 vCPUs (AMD EPYC).", "r²SCAN single point with band energies (216 atoms, 8 k-points, bands at 11 k-points, spin-polarised, cell with vacuum): 21 min on 32 vCPUs (Intel Xeon).", "HSE06 single point (36 atoms, 15 k-points, spin-polarised, cell with vacuum): 3.7 min on 16 vCPUs (AMD EPYC).", "HSE06 single point (108 atoms, 6 k-points, spin-polarised, cell with vacuum): 11 min on 32 vCPUs (AMD EPYC).", "Together these used 112 vCPU-hours.", "These runs were for 6 cuts of its faces together."]}}